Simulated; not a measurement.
{"formula": "Sc5Rh4Pd", "space_group": "P4/mmm", "property": "Bader charges", "method": {"name": "r²SCAN, with Bader's analysis of the density", "program": "our DFT code", "known_error": "In our tests on over 100 crystals, our DFT code's and VASP's mean charges of an element differed by 0.01 e in the median, and by about 0.3 e at most, in perchlorates, where our DFT code's match a calculation with all the electrons."}, "notes": ["A Bader charge is not an oxidation state: in a salt it's usually smaller, and in an alloy it also counts how the atoms share the space.", "Our own script averages the atoms' charges, and gives any maximum of the density on a bond between two like atoms of a non-metal or metalloid to those atoms.", "Electrons between the atoms, as in an electride, count as an atom's unless the density has a maximum there."], "values": {"mean_charges_e": {"Sc": 1.58, "Rh": -1.6, "Pd": -1.48}, "mean_basin_volumes_Å3": {"Sc": 10.2, "Rh": 23.3, "Pd": 23.6}}, "structure": {"cell": {"a": 3.212, "c": 16.289}, "sites": [["Sc", "1a", 0, 0, 0], ["Sc", "2g", 0, 0, 0.198], ["Sc", "2g", 0, 0, 0.3961], ["Rh", "2h", 0.5, 0.5, 0.0993], ["Rh", "2h", 0.5, 0.5, 0.2985], ["Pd", "1d", 0.5, 0.5, 0.5]], "relaxed_in": "r²SCAN", "starting_structure": "a calculated one from the Open Quantum Materials Database"}, "ground_state": {"method": "r²SCAN", "program": "our DFT code", "energy_above_hull_meV_per_atom": 6, "magnetic_order": "none"}, "run_times": {"this_property": ["Our DFT code, r²SCAN single point with Bader charges (10 atoms, 484 k-points): 19 s on 4 vCPUs (AMD EPYC)."]}}